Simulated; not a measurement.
{"formula": "Fe2IrCu", "space_group": "Cmmm", "property": "orbital make-up of the electronic states", "method": {"name": "r²SCAN, with Löwdin's projections of the states", "program": "our DFT code", "known_error": "In our tests on 61 crystals, our DFT code and VASP agreed within 0.05 eV on a centre and 1 point on a share nine times in ten, but another choice of orbitals often changes a share by 10 to 60% of itself, and typically moves a centre by 0.1 eV, or by 0.3 for an early metal's d and 0.7 for a metal's p."}, "notes": ["Our DFT code projects the states on free atoms' orbitals, made orthogonal by Löwdin's method, and our own script averages over energy, so counts and shares are approximate.", "A shell's centre is the mean energy of the middle 80% of its filled states, over all its element's atoms, and its marks are the means around their 10% and 90% points. Its count includes its share of the bonds, so a formally empty shell has one too.", "Energies are from the Fermi level, and states are counted down to −12 eV. A shell may have gaps between its marks, so its centre is a mean and needn't be a level. Weight in a distant band can pull a mark far out, and the centre too.", "Densities of states are of both spins, and are converged to about 5%, except beside narrow peaks and in dips. Those at the Fermi level are averaged over about 0.1 eV, so beside a steep edge they take in its tail.", "The rest of the states lies in shells that aren't named, such as most elements' outer s, or in no orbital, as between the atoms. Most metals' empty p shells aren't projected on, so their neighbours' counts and shares take in part of that weight.", "These states are calculated without spin–orbit coupling, which would split Ir 5d.", "The remaining notes are on the crystal's structure and ground state.", "r²SCAN puts the magnetic metals Cr, Fe and Co too low in energy beside many of their compounds, so one that has been made can seem unstable, most of all where that element is among its competing phases.", "r²SCAN can give a metal moments that are too large, or that the real one lacks, and can choose the wrong order."], "values": {"filled_shells": {"Fe 3d": {"electrons_per_atom": 6.6, "centre_eV": -3.5, "lower_mark_eV": -5.6, "upper_mark_eV": -1.1}, "Ir 5d": {"electrons_per_atom": 8.1, "centre_eV": -3.58, "lower_mark_eV": -5.9, "upper_mark_eV": -1.3}, "Cu 3d": {"electrons_per_atom": 9.7, "centre_eV": -3.28, "lower_mark_eV": -4.8, "upper_mark_eV": -2.0}}, "states_at_the_fermi_level_per_eV_per_atom": 0.51, "mean_states_per_eV_per_atom_in_ranges_from_the_fermi_level": {"−1.5 to 0 eV": 0.73, "−0.3 to 0 eV": 0.47, "0 to 0.3 eV": 0.62, "0 to 1.5 eV": 1.02}, "shares_at_the_fermi_level_percent": {"Fe 3d": 59, "Ir 5d": 18, "Cu 3d": 5, "the rest": 18}, "states_at_the_fermi_level_per_eV_per_atom_of_its_element": {"Fe 3d": 0.6, "Ir 5d": 0.36, "Cu 3d": 0.11}}, "structure": {"cell": {"a": 5.297, "b": 6.979, "c": 2.762}, "sites": [["Fe", "4e", 0.25, 0.25, 0], ["Ir", "2c", 0.5, 0, 0.5], ["Cu", "2d", 0, 0, 0.5]], "relaxed_in": "r²SCAN", "starting_structure": "a calculated one from the Alexandria database"}, "ground_state": {"method": "r²SCAN", "program": "our DFT code", "energy_above_hull_meV_per_atom": 89, "magnetic_order": "antiferromagnetic"}, "notes_on_the_results": {"notes": ["Within 1.5 eV of the Fermi level the density of states, per eV and atom and averaged over about 0.1 eV, is highest (1.58) at +1.35 eV. Within 1.5 eV of the Fermi level it is lowest (0.46) at −0.80 eV."]}, "run_times": {"this_property": ["Our DFT code, r²SCAN single point with density of states (8 atoms, 567 k-points, 3,072-point k-mesh for the density of states, spin-polarised): 61 s on 16 vCPUs (AMD EPYC)."]}}